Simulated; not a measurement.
{"kind": "the pinning of a ferroelectric domain wall by a point defect", "material": "HfO₂", "phase": "the polar orthorhombic phase (Pca2₁), with its long axis a, its polar and spacer layers of oxygen stacked along b, and its polar axis c. Its non-polar parent is taken as the cubic fluorite", "condition": "on its own relaxed lattice", "wall": "180° wall on (010), with the tetragonal pattern reversed and the polar layers in register, which is locally Pbca", "domains": "B is A under the operation (a,b,−c) about a cation's site of the cubic fluorite. The tetragonal pattern is the oxygen columns' alternating shift along a.", "route": "As the wall moves, each oxygen stays within its own tetrahedron of cations. A layer at the wall can shear into the monoclinic phase, which may be lower, and isn't counted as a form of this wall.", "defect": "La in place of Hf, with a charge of −1", "site": "at (0, 0, 0) of the non-polar parent's cell", "method": "Plane-wave PAW DFT at 0 K, with no applied field and no zero-point energy, in our DFT code, whose builds are named with the runs below. The main method is r²SCAN+rVV10, on whose forces the structures were relaxed. The periodic cell has 168 sites and two walls, and is 35 Å long. Its vectors are held at the clean cell's, midway through a step. The defect repeats every 7.3 Å along the wall, one to 53 Å², and every energy is for that area. A uniform background balances its charge, with no correction. Its images make a charged sheet, whose field can attract a wall that is more polarisable than a domain. One wall was put at 4 places, 5.0 Å apart. At each, the defect began on its own site, wherever the switching had carried that, and its diffusion wasn't searched. Deep in a domain the defect lies 11.3 Å or more from either wall. Each time DFT relaxed it, the learned potential PET-MAD then relaxed 11 shaken copies, and DFT tried the lowest other forms that it found, and those from the wall's other places, if any. PET-MAD also relaxed up to 12 starts each time with one nearby oxygen moved by about 1 Å. DFT tried up to three low forms from those, and any like forms from the other places, short of a hop, which lowered none of the structures. A wall's stated distance leaves out any slide or lean of under a fifth of a step. At its lowest place, the host's moves and any empty site count from a clean cell whose wall lies only about there, which can shift them by 0.1 Å or more. A climbing elastic band joins each place to the next. It began on the clean wall's path, and on another too where PET-MAD found a lower one from other orders of the moving rows. The values in r²SCAN, PBEsol, LDA and HSE06 are single points on the main method's structures, stretched to each one's own lattice, which tend to agree better than separate relaxations would. VASP 6.6.1 repeated the main method's points, with its own PAW potentials at 600 eV. Our DFT code's energies are on a shifted 2×2×1 k-mesh, at a cutoff of 540 eV (510 in HSE06). Its search for lower electronic states was on for each of those points, which were closed shells, without spin.", "numerical_checks": "For 55 cases in AlN, GaN and ZnO, a cell of 1.5 or 2 times the area, with longer columns, changed 54 bindings by 0.012 eV on average (7% of their mean size, and 0.15 eV at most, though some under 0.04 eV rose by half or more), and one by 0.22 eV, or 46% (GaN's N vacancy with a charge of +3, which took another form in the wider cell). But the barrier through the defect, less the clean wall's, fell in 46 of the 47 that have one, on average by about 100% of its mean size, and in nine enough to change its sign. For three defects in PbTiO₃, at 2.25 times the area, those two changes were 27% and 87%. For six at HfO₂'s Pbca wall, at twice the area, they were 7% and 104%, and for a charged vacancy the second changed sign. At another of HfO₂'s (010) walls three bindings fell by 8 to 38%, most for a charged vacancy that had held the wall partway through a step. So barriers, and such bindings, hold only for the cell that is named. Other walls of fluorites, and the niobates, hadn't been compared so. In 16 cases VASP's bindings on the same structures differed by 4% on average. Three times as many shaken copies changed none of 15 defects in AlN, HfO₂ and PbTiO₃ by over 1 meV, but shakes can miss a lower form altogether. Only fluorites can have had such starts, and the method says if they did. ", "series": ["The 180° wall on (010), with the tetragonal pattern reversed and the polar layers in register, which is locally Pbca, moving so that each oxygen stays within its own tetrahedron of cations, in HfO₂, on its own relaxed lattice, with a defect at (0, 0, 0) of the non-polar parent's cell, in a supercell of 168 sites, changing the defect", "The 180° wall on (010), with the tetragonal pattern reversed and the polar layers in register, which is locally Pbca, moving so that each oxygen stays within its own tetrahedron of cations, with La in place of a cation, with a charge of −1, at (0, 0, 0) of the non-polar parent's cell, in a supercell of 168 sites, changing the crystal"], "lab_check": "No measured wall energy, barrier or binding energy was found for HfO₂ or ZrO₂, so these values are unchecked. Of the first twelve 180° walls calculated in Hf₀.₅Zr₀.₅O₂, the main method's lowest is the one that is locally Pbca, which is the one that has been imaged (PMC8814215). That is a weak test, since earlier calculations agree. A preprint's line scans find more La at two of HfO₂'s walls than in the domains (arXiv:2603.15041), and our mark, set beforehand, was that La paired with a vacancy binds by over 0.05 eV at more than half of the walls. It does so at four of the six that were calculated, one of them by only 0.07 eV, and the other two give no binding, since the vacancy hops. That too is weak, as it tests only a sign, and our rule for telling a hop was settled after those runs.", "frame": "The wall lies in the xy plane, with the domain A above it and B below, and a step moves it upwards, so that B grows. From the non-polar parent, A's cations are shifted against its anions towards +x, and B's towards −x, and at a 90° wall both towards +z as well. A row is a line of atoms along x.", "meanings": "The binding energy is how far the lowest of the wall's places lies below the defect deep in the domain that it prefers. It's about zero or negative for a defect that repels the wall. The highest climb is the largest rise from any place to a later one as the wall passes, where steps beyond those calculated are taken to have the clean barrier.", "binding_energy_eV": {"r²SCAN+rVV10": 0.082, "r²SCAN": 0.082, "PBEsol": 0.073, "LDA": 0.072, "HSE06": 0.079, "r²SCAN+rVV10 in VASP": 0.08}, "energy_deep_in_B_less_that_deep_in_A_eV": {"r²SCAN+rVV10": 0.0, "r²SCAN": 0.0, "PBEsol": 0.0, "LDA": 0.0, "HSE06": -0.001, "r²SCAN+rVV10 in VASP": 0.0}, "clean_wall's_barrier_eV": {"r²SCAN+rVV10": 2.124, "r²SCAN": 2.063, "PBEsol": 1.937, "LDA": 1.975, "HSE06": 1.934, "r²SCAN+rVV10 in VASP": 2.13}, "barrier_of_the_step_through_the_defect_upwards_and_downwards_eV": {"r²SCAN+rVV10": [2.067, 1.969], "r²SCAN": [2.003, 1.918], "PBEsol": [1.837, 1.75], "LDA": [1.838, 1.742], "HSE06": [1.836, 1.765], "r²SCAN+rVV10 in VASP": [2.076, 1.98]}, "highest_climb_to_pass_the_defect_upwards_and_downwards_eV": {"r²SCAN+rVV10": [2.338, 2.412], "r²SCAN": [2.261, 2.334], "PBEsol": [2.124, 2.19], "LDA": [2.183, 2.25], "HSE06": [2.127, 2.197], "r²SCAN+rVV10 in VASP": [2.344, 2.416]}, "agreement": "The methods agree on the sign of the defect's binding energy to the wall, and span 12% of the largest value. The methods agree on the sign of the barrier of the step through the defect, as the mean of its two directions, less the clean wall's, and span 44% of the largest value. The methods agree on the sign of the highest climb to pass the defect, in the harder direction, less the clean wall's barrier, and span 12% of the largest value.", "as_the_wall_passes": {"states": ["defect deep in A", "wall 8.8 Å below the defect", "top of band 1", "wall 3.7 Å below the defect", "top of band 2", "wall 1.3 Å above the defect", "top of band 3", "wall 6.3 Å above the defect", "defect deep in B"], "energies_eV": {"r²SCAN+rVV10": [0.0, -0.008, 2.33, -0.082, 1.985, 0.016, 2.116, 0.01, 0.0], "r²SCAN": [0.0, -0.009, 2.252, -0.083, 1.92, 0.002, 2.045, 0.009, 0.0], "PBEsol": [0.0, -0.007, 2.117, -0.073, 1.764, 0.014, 1.92, 0.009, 0.0], "LDA": [0.0, -0.006, 2.177, -0.072, 1.766, 0.024, 1.964, 0.01, 0.0], "HSE06": [0.0, -0.01, 2.117, -0.08, 1.756, -0.009, 1.919, 0.008, -0.001], "r²SCAN+rVV10 in VASP": [0.0, -0.007, 2.336, -0.08, 1.997, 0.017, 2.122, 0.01, 0.0]}}, "in_r²SCAN+rVV10": {"clean_wall_energy_mJ_per_m2": -39, "single_domain": {"lattice_Å": {"a": 5.231, "b": 5.018, "c": 5.043}, "change_of_polarisation_as_the_wall_passes_by_Berry_phases_µC_per_cm2": 108.0}, "deep_in_A": {"La in place of Hf": {"distances_to_the_nearest_counter_ions_Å": [2.22, 2.3, 2.38, 2.4, 2.4, 2.44, 2.46, 3.01], "Bader_charge": 2.14}, "furthest_move_of_a_host_atom": "O, by 0.34 Å"}, "deep_in_B": {"La in place of Hf": {"distances_to_the_nearest_counter_ions_Å": [2.22, 2.3, 2.38, 2.4, 2.4, 2.44, 2.46, 3.01], "Bader_charge": 2.14}, "furthest_move_of_a_host_atom": "O, by 0.33 Å"}, "at_the_lowest_of_the_wall's_places": {"La in place of Hf": {"distances_to_the_nearest_counter_ions_Å": [2.23, 2.3, 2.38, 2.4, 2.42, 2.45, 2.47, 3.05], "Bader_charge": 2.14}, "furthest_move_of_a_host_atom": "O, by 0.37 Å"}}, "from_the_last_filled_level_to_the_first_empty_one_on_the_k-mesh_deep_in_A_deep_in_B_and_at_the_lowest_place_eV": {"about": "The charged sheet bends the bands across this cell, which can narrow these by 1 eV or more, and in a squat cell its images can widen them. So they're neither the crystal's gap nor a lone defect's level.", "r²SCAN+rVV10": [4.59, 4.59, 4.62], "HSE06": [5.68, 5.68, 5.72], "with_the_walls_and_no_defect": {"r²SCAN+rVV10": 5.1, "HSE06": 6.25}}, "structure_in_r²SCAN+rVV10": {"about": "The atoms within 3.9 Å of the defect at the lowest of the wall's places, in Å from it.", "atoms": ["La 0.000 0.000 0.000", "O 0.735 -0.704 -1.988", "O -1.349 -1.418 1.217", "O 0.760 2.048 -0.933", "O 1.331 -1.557 1.249", "O -2.158 0.652 -0.876", "O 1.334 1.284 1.603", "O -1.334 1.369 1.558", "O -1.766 -1.913 -1.586", "O 3.134 0.608 -0.873", "O 0.558 -3.209 -0.812", "Hf 2.535 2.385 0.130", "Hf -2.539 2.385 0.133", "Hf 2.530 -0.236 2.460", "Hf -2.544 -0.232 2.460", "Hf -0.023 -2.554 2.488", "O 0.674 -0.743 3.462", "Hf 0.045 -2.500 -2.650", "Hf -2.528 -0.244 -2.614", "Hf 0.006 2.726 2.429", "Hf 2.605 -0.261 -2.636", "Hf 2.504 -2.846 0.133", "Hf -2.508 -2.846 0.130", "Hf 0.034 2.747 -2.622"]}, "run_times": ["r²SCAN+rVV10 relaxation of the unit cell in our DFT code, with starts or steps proposed by the learned potential PET-MAD, and its Berry phases (12 atoms): 73 s on 8 vCPUs (AMD EPYC).", "r²SCAN+rVV10 relaxations and elastic bands of a clean wall in our DFT code, with starts or steps proposed by the learned potential PET-MAD and a rough term for long-range fields (84 atoms): 2,185 s on 16 vCPUs (AMD EPYC).", "r²SCAN+rVV10 single points in our DFT code, with a search for lower electronic states, 3 runs (84 to 168 atoms): 265 to 1,612 s each on 16 vCPUs (AMD EPYC).", "r²SCAN+rVV10 relaxations and elastic bands of the clean wall in the defect's cell, in our DFT code, with starts or steps proposed by the learned potential PET-MAD (168 atoms): 2,914 s on 16 vCPUs (AMD EPYC).", "r²SCAN+rVV10 relaxations of the defect with the wall at one place, in our DFT code, with starts or steps proposed by the learned potential PET-MAD, 6 runs (168 atoms): 220 to 426 s each on 16 vCPUs (AMD EPYC, Intel Xeon, Intel Xeon 6975P-C).", "r²SCAN+rVV10 relaxations in our DFT code, where the defect's forms at the wall's places differed, from each other's: 3 s on 16 vCPUs (AMD EPYC 9R45).", "a search by the learned potential PET-MAD for forms of the defect with one anion moved far, and r²SCAN+rVV10 relaxations in our DFT code of any low ones, 6 runs: 95 to 149 s each on 16 vCPUs (AMD EPYC, Intel Xeon, Intel Xeon 6975P-C).", "r²SCAN+rVV10 elastic bands of one step of the wall, in our DFT code, with starts or steps proposed by the learned potential PET-MAD, 3 runs (168 atoms): 1,444 to 2,247 s each on 16 vCPUs (AMD EPYC, AMD EPYC 9R45, Intel Xeon).", "r²SCAN+rVV10 elastic band in our DFT code, repeated with more images, with starts or steps proposed by the learned potential PET-MAD (168 atoms): 3,860 s on 16 vCPUs (Intel Xeon).", "r²SCAN relaxation of the unit cell in our DFT code, with starts or steps proposed by the learned potential PET-MAD, and its Berry phases (12 atoms): 61 s on 8 vCPUs (AMD EPYC).", "r²SCAN single points in our DFT code, with a search for lower electronic states, 2 runs (168 atoms): 803 to 1,449 s each on 16 vCPUs (AMD EPYC, Intel Xeon).", "PBEsol relaxation of the unit cell in our DFT code, with starts or steps proposed by the learned potential PET-MAD, and its Berry phases (12 atoms): 63 s on 8 vCPUs (AMD EPYC).", "PBEsol single points in our DFT code, with a search for lower electronic states, 2 runs (168 atoms): 190 to 416 s each on 16 vCPUs (AMD EPYC, Intel Xeon).", "LDA relaxation of the unit cell in our DFT code, with starts or steps proposed by the learned potential PET-MAD, and its Berry phases (12 atoms): 55 s on 8 vCPUs (AMD EPYC).", "LDA single points in our DFT code, with a search for lower electronic states, 2 runs (168 atoms): 209 to 490 s each on 16 vCPUs (AMD EPYC, Intel Xeon).", "HSE06 relaxation of the unit cell in our DFT code, with starts or steps proposed by the learned potential PET-MAD (12 atoms): 63 s on 8 vCPUs (AMD EPYC).", "HSE06 single points in our DFT code, with a search for lower electronic states (168 atoms): 111 s on one H100.", "HSE06 single points in our DFT code, with a search for lower electronic states (168 atoms): 11,841 s on 16 vCPUs (AMD EPYC)."]}